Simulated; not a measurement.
{"step": "Al(C2H5)2(acac)* → Al(C2H5)2* + acac*", "abbreviations": {"acac": "acetylacetonate, C5H7O2"}, "face": "RhAl(110)", "about": "Part of a network of reactions for the thermal atomic layer deposition of RhAl on itself. The slab was cut from the crystal at rev-vdW-DF2's lattice (a = 2.990 Å), and is 6.4 Å thick, with its lowest 50% of atoms held and Al and Rh outermost. In rev-vdW-DF2 it had the lowest surface energy of 8 endings of 5 low-index faces that aren't polar, each in its smallest cell, at chemical potentials midway between those of the film's equilibria with its two neighbouring solids. In rev-vdW-DF2's tests of this slab with Cl, CO and an adatom, a finer k-mesh than the energies' moved an energy of adsorption by up to 0.04 eV (2.3%), a wider cell (where the site was the same) by 0.009 eV (0.5%), and more held layers by 0.06 eV (3.7%), where the percentages are of those energies' mean size.", "method": "Plane-wave PAW DFT in our DFT code. rev-vdW-DF2 made the structures and vibrations, from starts that learned potentials proposed, and r²SCAN+rVV10, optB88-vdW and RPBE are single points on those structures. optB88-vdW is close kin to rev-vdW-DF2, so their agreement shows little, and RPBE has no dispersion, so it binds large fragments too weakly. A star marks what is adsorbed. Each fragment is alone in its cell on a clean face, where a film that grows is crowded and rough. Energies are electronic, with no zero-point energy unless they say so. The slab is Al56Rh56, with its lowest 56 atoms held, in a cell of 1.77 nm² by 25 Å, with a dipole correction. Its k-mesh is 2×2 shifted for structures and 2×2 shifted for energies, which are extrapolated from a Gaussian smearing of 0.2 eV. Each energy had a search for lower electronic states. rev-vdW-DF2's also tested for a magnet, and the other methods have spin only where it found one. Wavenumbers are with the slab held still, so by the reduced mass the stretch of a bond to one of its atoms is too low, by up to about half where that atom is much the lighter. Reactants and products are each at their lowest found, and apart, from runs that aren't among those timed here. Free molecules and solids were relaxed in rev-vdW-DF2 too, in cells and meshes of their own, and each method has one cutoff for them and the slab. Atoms count as bonded within 1.22 times the sum of their covalent radii plus 0.1 Å, and hollows of different stacking aren't told apart.", "search": "The learned potential PET-MAD began 64 scans, and refined the lowest. Another learned potential climbed from 32 copies of the lowest tops. DFT tried 3 of the lowest paths, and a lower one may exist. Moves between sites and conformers are taken to be faster than the step. One calculator jumped between all these structures, which is the likely cause of any warning on its trajectory's energy.", "known_errors": ["Against 15 barriers of small molecules on Ru, Rh, Ir and NiAl, derived from measurements (three are those of functionals that match molecular beams, one of them RPBE), the mean absolute error was 0.41 eV (46% of the mean size) in rev-vdW-DF2, 0.50 (55%) in r²SCAN+rVV10, 0.35 (39%) in optB88-vdW and 0.16 (18%) in RPBE. On average rev-vdW-DF2 put the 7 from the gas 0.56 eV (77%) too low, the 5 splittings on the surface 0.29 eV (31%) too low and the 3 recombinations 0.28 eV (22%) too high. In rev-vdW-DF2, 29 differences between them of over 0.2 eV (0.87 on average) were 58% off, and 86% had the right sign. So rev-vdW-DF2 missed our pass mark (0.2 eV and 25%, with differences under 50% off and 85% right in sign). RPBE met it. Trends between faces are barely tested. No measured case had a halogen, a precursor or a large ligand, or was on Mo or a silicide.", "In all 26 whole reactions that were checked against tabulated enthalpies (of metal halides, carbonyls and RuO₄), all four methods put the way from the gaseous precursor to the film too far uphill, by a mean 1.6 to 1.9 eV a molecule (47% to 57% of the mean size). Their spread doesn't show this error, and how it's shared among the steps is unknown.", "A random 162 steps were searched again on PET-MAD alone, about three times as hard and from another seed. In rev-vdW-DF2 its top was over 0.1 eV lower (about 14% of a typical barrier) in 24, and that much higher in 11. Only 10 of the lower ones were converged saddles that lead to the products, and those were at most 0.5 eV lower.", "As a test of the program alone, VASP made r²SCAN+rVV10 single points on the same structures for 1099 steps of smaller fragments without spin. Its barriers differed from our DFT code's by a mean 0.004 eV (0.6% of their mean size), and by at most 0.03."], "outcome": "On the lowest proposed path DFT couldn't converge this step's saddle, so the barrier is only an estimate, which may be too high or too low. The top is no stationary point: DFT relaxed it with its reacting coordinates held where PET-MAD's path was highest, and with springs on any other bond within the adsorbate that was about to part. ", "reaction_energy_eV": {"rev-vdW-DF2": 0.69, "r²SCAN+rVV10": 0.73, "optB88-vdW": 0.86, "RPBE": 0.44, "range": "0.42 eV, 62% of their mean size (0.17 eV without RPBE)", "signs": "agree"}, "in_rev-vdW-DF2": {"apart": {"Al(C2H5)2(acac)*": "H to 1 Rh; C to 1 Rh (×2); O to 1 Al (×2); C to 1 Al and 1 Rh", "Al(C2H5)2*": "Al to 2 Al and 2 Rh; C to 1 Rh", "acac*": "O to 1 Al; C to 1 Rh (×2); O to 1 Al and 1 Rh"}, "at_the_top": {"bonds_to_the_slab_Å": {"Al1–Rh(s)": [2.54, 2.85], "Al1–Al(s)": [2.91], "C20–Rh(s)": [2.15], "O21–Al(s)": [2.02, 2.05], "C22–Rh(s)": [2.37], "C24–Rh(s)": [2.12], "O29–Al(s)": [1.88, 2.14]}, "own_bonds_Å": {"Al1–C2": 2.02, "C2–C5": 1.54, "Al1–C9": 2.0, "C9–C12": 1.54, "C16–C20": 1.51, "C20–O21": 1.43, "C20–C22": 1.43, "C22–C24": 1.47, "C24–C25": 1.51, "C24–O29": 1.43}, "bader_charge_e": -1.27, "bader_charges_e": {"Al1": 2.02, "C2": -0.64, "C5": 0.03, "C9": -0.62, "C12": 0.03, "C16": 0.04, "C20": 0.36, "O21": -1.37, "C22": -0.1, "C24": 0.36, "C25": 0.04, "O29": -1.35}, "work_function_eV": {"clean": 5.02, "with_it": 4.52}, "d_band_centre_of_the_bonded_atoms_when_clean_eV": -1.62, "largest_move_of_a_slab_atom_Å": 0.32, "wavenumbers_cm-1": "11 38 45 54 61 71 101 111 138 141 149 161 184 187 205 221 228 237 254 263 270 286 303 319 361 413 450 496 499 532 559 582 632 640 747 764 878 892 898 918 920 927 965 968 988 1006 1011 1035 1124 1137 1146 1183 1198 1209 1243 1347 1350 1353 1355 1359 1389 1400 1414 1418 1421 1423 1440 1442 1447 1453 2841 2899 2901 2903 2909 2916 2922 2954 2960 2964 2972 2974 2989 2993 3019 3023 3044"}}, "notes": ["Whatever has over nine atoms other than H is in a wider cell than the rest. Each energy is taken against its own cell's clean slab.", "In RPBE the reactant lies above the free molecule at this structure, so that method's rates here mean little.", "No barrier was sought between the gas and its adsorbed state."], "run_times": ["a search for a fragment's poses with the learned potential PET-MAD (141 atoms): 1,037 s on 16 vCPUs (AMD EPYC).", "a search for a step's saddles with the learned potential PET-MAD (141 atoms): 4,140 s on 16 vCPUs (AMD EPYC).", "rev-vdW-DF2 search for a saddle and its ends in our DFT code, with the learned potential PET-MAD choosing the steps (141 atoms): 6,104 s on 16 vCPUs (AMD EPYC).", "rev-vdW-DF2 relaxation of a slab in our DFT code (112 atoms): 67 s on 16 vCPUs (AMD EPYC).", "rev-vdW-DF2 single point on a slab in our DFT code, with a search for lower electronic states, 3 runs (112 to 141 atoms): 44 to 496 s each on 16 vCPUs (AMD EPYC).", "r²SCAN+rVV10 single point on a slab in our DFT code, with a search for lower electronic states, 2 runs (112 to 141 atoms): 207 to 281 s each on 16 vCPUs (AMD EPYC, Intel Xeon).", "optB88-vdW single point on a slab in our DFT code, with a search for lower electronic states, 2 runs (112 to 141 atoms): 58 to 70 s each on 16 vCPUs (AMD EPYC).", "RPBE single point on a slab in our DFT code, with a search for lower electronic states, 2 runs (112 to 141 atoms): 39 to 45 s each on 16 vCPUs (AMD EPYC).", "searches for saddles and their ends with a learned potential, and not DFT (141 atoms): 13 s on one shared H100.", "rev-vdW-DF2 force constants of an adsorbate by finite differences in our DFT code, 5 runs (141 atoms): 778 to 3,918 s each on 16 vCPUs (AMD EPYC, Intel Xeon)."]}